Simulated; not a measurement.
{"formula": "Sc2ZrRu5Si2", "space_group": "P4/mbm", "property": "plasma frequency and Fermi velocity", "method": {"name": "r²SCAN", "program": "The DFT code and BoltzTraP2 26.3.1", "known_error": "In our tests on 28 metals, its plasma frequencies missed the measured ones by 13% in the median and were mostly too high, most of all in the magnets Fe and FeSn, at 1.7 and 2.6 times the measured."}, "notes": ["BoltzTraP2 interpolated the bands from 3080 irreducible k-points. The sums over the Fermi surface are at 300 K, without spin–orbit coupling. The plasma frequency is Drude's, unscreened. All electrons are taken to have one mean free path λ, which isn't calculated. Correlations that make electrons heavier are left out."], "values": {"plasma_frequency_eV": 3.57, "rms_fermi_velocity_1e5_m_per_s": 3.45, "resistivity_times_mean_free_path_1e-16_ohm_m2": 14.4, "lowest_plasma_frequency_eV": 3.21, "highest_plasma_frequency_eV": 4.2, "resistivity_times_mean_free_path_along_best_axis_1e-16_ohm_m2": 10.8, "resistivity_times_mean_free_path_along_worst_axis_1e-16_ohm_m2": 17.3}, "structure": {"cell": {"a": 9.834, "c": 3.23}, "sites": [["Sc", "4g", 0.1725, 0.6725, 0], ["Zr", "2a", 0, 0, 0], ["Ru", "2c", 0, 0.5, 0.5], ["Ru", "8j", 0.0707, 0.2109, 0.5], ["Si", "4g", 0.3731, 0.8731, 0]], "relaxed_in": "r²SCAN", "starting_structure": "a calculated one from the Alexandria database"}, "ground_state": {"method": "r²SCAN", "program": "dft", "energy_above_hull_meV_per_atom": 23, "magnetic_order": "none"}, "notes_on_the_results": {"notes": ["The plasma frequency is 3.21 eV in the ab plane and 4.20 along c, with a root mean square of 3.57. On their own k-mesh, these sums have 0.64 states per eV and atom at the Fermi level.", "The resistivity times λ is 17.3 × 10⁻¹⁶ Ω m² in the ab plane and 10.8 along c, with a harmonic mean of 14.4."]}, "run_times": {"this_property": ["r²SCAN single point with band energies, 15 runs (20 atoms, 144 k-points): from 11 s (bands at 84 k-points) to 2.0 min (bands at 770 k-points) on 16 vCPUs, summing to 15 min.", "BoltzTraP2, band interpolation and Boltzmann transport, 6 runs (20 atoms, 10 bands): from 4 s (36 irreducible k-points) to 2.1 min (3,080 irreducible k-points) on 4 vCPUs (AMD EPYC), summing to 2.7 min.", "Together these used 4.3 vCPU-hours."]}}